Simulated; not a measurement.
{"formula": "AgIr(SO4)2", "space_group": "C2/m", "property": "point defect", "of": {"defect": "Cd on Ag's site"}, "method": {"name": "HSE06 supercell at one k-point, with the atoms held where r²SCAN left them after a search in PBEsol, and corrected for its size", "program": "VASP 6.6.1, with our DFT code for the band gap and the permittivities, and pydefect 0.10.1 for the correction"}, "notes": ["Charges from +1 to −1 were calculated, in a supercell of 96 atoms whose images lie 10.5 Å apart. There, at one mean-value k-point, away from Γ, VASP relaxed ten defect structures with PBEsol, and then, with r²SCAN, the best at each charge that the defect held. A relaxation stops, often at its first step in the second functional, once it is predicted to gain under 4 meV more in the first or 8 meV in the second, and that gain is counted. One that runs out of steps may have up to 50 meV left. The size correction (after Kumagai and Oba) uses a static permittivity of 5.0 to 9.9 by axis.", "Only the nearest neighbours are listed, so longer bonds may be left out.", "In such a compound of Ir, HSE06's gap may be too wide as well as too narrow, and the levels' depths err with it.", "The remaining notes are on the crystal's structure and ground state.", "r²SCAN puts Cu's and Ag's filled d levels too high, so such a compound's gap is typically 0.8 to 1.5 eV too narrow, and can close."], "caution": "Some of these results are doubtful; see the notes after them.", "values": {"host_band_gap_eV": 3.62, "stable_charges": [1, 0], "further_charges_may_be_stable": true, "transition_levels": [{"charges": "+1/0", "above_valence_band_eV": 2.42, "below_conduction_band_eV": 1.21}]}, "structure": {"cell": {"a": 7.971, "b": 5.164, "c": 7.334, "beta": 93.21}, "sites": [["Ag", "2a", 0, 0, 0], ["Ir", "2c", 0, 0, 0.5], ["S", "4i", 0.3666, 0, 0.7143], ["O", "4i", 0.2544, 0, 0.5464], ["O", "4i", 0.2884, 0, 0.8865], ["O", "8j", 0.0209, 0.2643, 0.2932]], "relaxed_in": "r²SCAN", "starting_structure": "a calculated one, made by putting other elements into a structure from the Materials Project or the Crystallography Open Database and relaxing it with the learned potential PET-OMat"}, "ground_state": {"method": "r²SCAN", "program": "our DFT code", "energy_above_hull_meV_per_atom": 0, "magnetic_order": "none"}, "notes_on_the_results": {"notes": ["VASP then ran HSE06 on two of the defect's structures and on the perfect cell, with the atoms held. Those are the states that were stable in r²SCAN or might become so, and the hybrid hasn't tested any other charge. The valence-band top is the perfect cell's highest level, moved by r²SCAN's step from its k-point to the true top, and the gap of 3.6 eV is HSE06's by our DFT code. These values leave out spin–orbit coupling, which hardly changes the ground state's gap.", "As the Fermi level rises through the gap, the defect's charge goes from +1 to 0. (+1/0) lies 2.42 eV above the valence-band top and 1.21 eV below the conduction-band bottom. No negative state was found to be stable in the gap (but no starting structure put a second electron into the first one's distortion).", "Counting from the valence-band top, the study from r²SCAN's energies, in the same gap, has (+1/0) at 2.19 eV. That study's energy at a charge of 0 isn't plain r²SCAN's, whose self-interaction tends to spread a carrier. The trapped electron's energy is taken from its orbital, as calculated in the same structure without that carrier.", "At a charge of +1, it has 6 O at 2.41 Å, where Ag had 6 O at 2.49 to 2.54 Å. At a charge of 0, with one unpaired electron and 85% of the atoms' spin on one Ir, it has 6 O at 2.29 to 2.43 Å, where Ag had 6 O at 2.49 to 2.54 Å.", "With self-interaction taken out, the study in r²SCAN traps an electron 1.43 eV from the conduction-band bottom, at a charge of 0. Methods can differ by half an eV or more on such a carrier, even on one structure.", "At a charge of −1 the extra electrons spread widely from each of the search's usual starting structures that settled in PBEsol, whose conduction band lies too low. A DX centre isn't ruled out."], "on_the_method": {"known_error": "Twenty donors' levels were 0.13 eV from measured ones on average, but the eight deeper than 0.1 eV were 0.3 off and the worst 1.2."}}, "run_times": {"this_property": ["Our DFT code, r²SCAN single point (12 atoms, 64 k-points): 7 s on 4 vCPUs (Intel Xeon 6975P-C).", "Our DFT code, HSE06 single point with band energies (12 atoms, 64 k-points, bands at 3 k-points): 55 s on 16 vCPUs (Intel Xeon).", "Our DFT code, r²SCAN single point with band energies (12 atoms, 147 k-points, bands at 4 k-points): 7 s on 4 vCPUs (AMD EPYC 9R45).", "Our DFT code, r²SCAN DFPT Γ-point phonons, permittivity and Born charges with their ground state (12 atoms, 96 k-points, further k-points of its own for the field's response): 40 s on 16 vCPUs (AMD EPYC).", "pydefect, finite-size charge corrections, 16 runs: 2 to 4 s each on 4 vCPUs, summing to 38 s.", "Its runs, timed or not, include those on the perfect crystal, and the semilocal search for the defect's structures."]}}